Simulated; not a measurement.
{"material": "amorphous W₆₈Ta₂₁Si₁₁", "nominal_atomic_percent": {"Si": 11.0, "Ta": 21.0, "W": 68.0}, "how_its_cells_were_made": "The learned potential PET-MAD-S 1.6 cooled 6 melts of about 100 atoms (starting temperature 3600 to 3900 K) at 39 to 130 K/ps, with its pressure corrected to DFT's, to 45% of their starting temperature, and then to 300 K in a few ps. VASP, in r²SCAN at one k-point, without spin, then relaxed each glass's atoms and volume at 0 K. So fast a quench leaves more disorder than a real glass has, and the composition may really crystallise or unmix.", "cell": "Number 6 of 6. One cell's values scatter about the glass's.", "atoms_in_the_cell": {"Si": 11, "Ta": 22, "W": 70}, "structure": {"method": "A learned potential's quench, relaxed in r²SCAN by VASP.", "cubic_cell_side_angstrom": 11.929, "positions_angstrom": {"Si": [[11.77, 3.66, 8.34], [5.02, 3.36, 1.02], [9.61, 10.0, 10.9], [6.59, 4.11, 9.07], [10.69, 11.74, 7.46], [3.21, 6.78, 2.75], [11.52, 1.86, 4.14], [2.78, 1.01, 4.72], [9.73, 9.68, 6.07], [6.88, 6.69, 1.15], [0.08, 7.32, 7.07]], "Ta": [[7.74, 6.25, 8.0], [11.36, 10.28, 1.1], [2.94, 11.52, 1.0], [11.21, 7.61, 2.13], [1.61, 5.29, 7.01], [4.59, 5.94, 0.6], [8.03, 3.21, 7.08], [5.24, 2.29, 7.95], [9.23, 9.62, 3.52], [0.26, 0.78, 11.87], [2.92, 7.9, 7.32], [9.26, 4.23, 9.51], [0.84, 3.22, 10.74], [9.66, 3.01, 0.34], [4.61, 1.59, 2.83], [4.16, 8.78, 1.39], [4.45, 5.49, 8.17], [5.88, 6.6, 3.64], [9.14, 5.95, 0.05], [4.32, 4.33, 3.24], [8.74, 11.26, 8.85], [4.36, 10.91, 3.53]], "W": [[8.2, 7.46, 5.54], [11.15, 8.07, 11.18], [7.33, 4.38, 2.24], [8.83, 8.45, 0.79], [8.33, 10.88, 1.25], [10.75, 7.06, 4.77], [5.22, 1.33, 11.44], [9.17, 2.61, 3.46], [6.26, 6.19, 10.34], [6.61, 2.55, 4.69], [10.29, 0.45, 2.41], [6.98, 10.16, 5.2], [2.64, 2.19, 0.83], [3.76, 3.23, 5.83], [10.19, 4.97, 2.5], [4.78, 10.12, 6.7], [11.2, 6.1, 9.38], [10.28, 8.7, 8.37], [8.52, 4.88, 4.86], [2.97, 0.63, 7.23], [11.71, 5.36, 0.23], [4.05, 3.73, 10.58], [2.28, 4.7, 0.86], [1.9, 9.31, 2.66], [5.7, 11.19, 1.19], [1.07, 8.06, 9.35], [7.01, 3.95, 11.59], [4.32, 10.49, 10.82], [3.55, 5.97, 5.26], [2.73, 10.32, 8.68], [5.13, 0.59, 5.65], [5.5, 8.51, 8.95], [0.49, 9.81, 7.07], [11.78, 9.98, 4.12], [9.54, 0.43, 11.47], [1.25, 0.31, 2.88], [0.44, 0.22, 5.73], [0.97, 5.64, 3.08], [10.45, 2.32, 6.58], [6.04, 4.86, 5.99], [1.75, 9.77, 11.34], [7.56, 1.76, 9.94], [10.18, 5.45, 6.89], [11.9, 2.98, 1.84], [5.67, 7.55, 6.41], [2.22, 5.6, 10.09], [1.41, 7.71, 4.82], [1.75, 7.35, 0.53], [2.57, 3.17, 8.5], [9.52, 0.2, 5.02], [1.15, 2.74, 6.21], [7.07, 11.07, 10.84], [10.24, 1.65, 9.35], [7.24, 0.17, 3.48], [6.24, 8.65, 11.71], [2.4, 10.42, 5.34], [1.91, 3.13, 3.57], [7.49, 9.31, 7.61], [11.73, 10.77, 9.81], [2.97, 0.99, 10.13], [7.37, 1.69, 1.32], [6.69, 9.08, 2.75], [0.76, 1.0, 8.52], [5.57, 11.61, 8.71], [7.42, 0.38, 6.77], [3.6, 7.81, 10.49], [11.37, 4.26, 4.73], [4.09, 8.51, 4.48], [8.24, 8.13, 9.97], [8.58, 6.92, 2.94]]}}, "density": {"method": "The volume that VASP's r²SCAN gave after the learned potential's quench.", "known_error": "Against 31 measured amorphous metals it was 3% high on average, and its root-mean-square error in a change was 9%.", "g_per_cm3": 16.8}, "resistivity": {"method": "Calculated by the Kubo–Greenwood formula, in r²SCAN without spin, by our plane-wave PAW DFT code, at 500 eV on a shifted 3×3×3 mesh. The formula's delta function is broadened to a half-width of 0.1 eV at 1/e of its height. The conductivity is averaged over the axes. The structure is VASP's relaxed one, with no thermal motion, so the temperature enters only by the Fermi function. Spin–orbit coupling, localisation beyond the cell, and a real sample's impurities, voids and surfaces are left out.", "known_error": "It narrowly missed our bar on 93 measured amorphous metals with under 40% of Mn, Fe and Co. It was about 10% low on average, and the root-mean-square error of the logarithm was 26% (32% among films), against 53% for one constant. By a split made afterwards, the 71 that are based on transition metals give 21% against 28%, with 83% of clearly different pairs in the right order, where our bar is 85%. All ten that measure over 300 µΩ cm came out at 0.4 to 0.7 of that. Only one of the 93 held nitrogen, and none was a boride or phosphide of an early transition metal.", "cautions": ["Some of these results are doubtful; see the notes after them."], "at_300_k_microohm_cm": 151.0, "at_other_broadenings_microohm_cm": {"0.05 eV": 158.0, "0.2 eV": 148.0, "0.4 eV": 145.0}, "notes_on_the_results": {"cautions": ["In this cell, the program found no broadening at which the conductivity is level at 300 K.", "Among the checked alloys that were calculated at 100 to 200 µΩ cm, one constant did as well as this method (22%), so a small difference from another such alloy may not be real."]}}, "density_of_states": {"method": "Our sums over the same levels, in r²SCAN without spin, by our plane-wave PAW DFT code, each broadened by exp(−x²/s²) with s = 0.15 eV, and counting both spins.", "known_error": "It wasn't checked against measurements. A measured Sommerfeld coefficient is larger than the bare one, by the electrons' coupling to vibrations and spins.", "at_the_fermi_level_per_ev_and_atom": 0.62}, "run_times": ["r²SCAN ground state and Kubo–Greenwood sums in our DFT code (103 atoms): 357 s on 16 vCPUs (AMD EPYC)."]}